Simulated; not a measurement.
{"material": "amorphous SiO₂/largely crystalline HfO₂ with an oxide layer of Pr, at 10.9×10¹⁴ cations/cm²", "family": "thinner and thicker dipole layers between amorphous silica and largely crystalline hafnia", "design": {"dopant": "Pr", "codopant": null, "share": 50, "cations": 12}, "added_cations_1e14_per_cm2": {"Pr": 10.88}, "method": "Learned potentials made this structure. NEP89 quenched the two films, and PET-MAD relaxed them, and then, with every mass set to 25 u, melted the middle of the stack at 5000 K, held it at 3200 K for 4.5 ps, cooled it to 1400 K in 9 ps and then to 100 K, and relaxed it. r²SCAN in our DFT code at 500 eV (PAW, Γ point, dipole correction) then relaxed it for up to 12 steps, towards 0.12 eV/Å. Atoms tagged 0 stayed where the potentials put them, and those tagged 2 moved as one body. The undoped stacks' and crystalline oxides' values were calculated beforehand in our DFT code, with the same PAW files. A threshold shift is the vacuum step of a blank, which is the same stack with a layer of HfO₂, less this stack's. The learned potential is poor for open 4f shells, so it melted La in place of Pr, and only the DFT relaxation tells the two apart. There Pr is trivalent, with its 4f electrons held in the core, so their levels are left out of the gap. The blank's layer has as many cations as this one. What HSE06 adds to the blank is taken from a blank with eight. No cell was tested for whether bonds still join the silica to the hafnia.", "check_against_measurements": "At this dose the method failed its check. With La, Al and Y, mean shifts from the blank were 0.37 V off, where predicting no shift gives 0.29, though the three came out in the measured order. From the stack with no layer, which wasn't the check's zero, they were 0.20 V off. The measured values were interpolated or scaled from other doses, and the other elements and quantities are unchecked at this one. No measured shift was compared for Pr.", "limits": "There is no silicon channel, gate metal or fixed charge, and the layer was put at the interface by hand. The potentials have no explicit long-range electrostatics. PET-MAD's energies favour large dipoles more than r²SCAN's do, so it probably exaggerates differences between layers. The slab's free faces can set its gap. The melt's height is fixed by an assumed volume for each oxide, which the added thickness mostly repeats.", "note": "This is one small glass. Its step scatters from glass to glass by 0.6 to 1.2 V, depending on the layer, so only the mean of many is a prediction. A state's shares are as our DFT code divides it among the atoms, and another division would give other shares.", "caution": "Some of these results are doubtful; see the notes after them.", "zero_of_the_shifts": "The blank only adds HfO₂ to HfO₂, which should shift nothing, yet its vacuum step lies 0.41 ± 0.05 V from that of the stack with no layer, for an unknown cause. So the zero of these shifts is unsure by about that much, and those from the blank were mostly more negative than the measured ones.", "threshold_shift_of_all_cells_V": {"mean": -0.858, "standard_error": 0.08, "cells": 127, "mean_from_the_stack_with_no_layer": -0.445}, "r2SCAN": {"vacuum_step_hafnia_less_silica_eV": -0.716, "slab_gap_eV": 3.933, "highest_filled_state_shares": {"Si": 0.0, "O": 0.95, "Hf": 0.05, "Pr": 0.0}, "lowest_empty_state_shares": {"Si": 0.02, "O": 0.58, "Hf": 0.08, "Pr": 0.32}, "threshold_shift_V": -1.197, "largest_force_left_eV_per_angstrom": 0.109, "dopants": {"Pr": {"effective_coordination_number": 5.08, "oxygen_bond_angstrom": 2.381, "share_of_its_oxygens_on_Si": 0.64, "share_of_its_oxygens_on_Hf": 0.25}}, "Si_O_Si_bridges": 38, "oxygens_on_one_Si": 20, "O_O_bonds": 0}, "structure_from_the_learned_potentials": {"cell_angstrom": [10.5, 10.5, 31.0], "elements": "Si O Si O O O O O O Si O O O O Si Si O Si O Si O O O O Si O Si Si O O Si O O Si Si Si O O O Si O Si O O O Si Si Si Si O O O O O O O O O O O Si Si O O Si O O Si O O O O O O O Hf Hf O O Hf O O O Hf O O Hf O Hf O O Hf O Hf O O Hf Hf O O Hf O O Hf O O O O Hf Hf Hf O O O O O Hf O Hf O O O O O O O O Hf Hf O O O Hf Hf Hf O O O O O O Hf Hf O O O Pr O O O O Pr O Pr Pr Pr O O O O Pr O Pr O Pr Pr Pr Pr O O O Pr O O", "tags": "000101000011010100011110011110011111011001010010000110010001110111100011112121111121212121212111112212112121222211122122222112111221221212221222111111111111111111111111111111", "positions_angstrom": [[9.522, 5.212, 6.541], [1.116, 10.161, 7.752], [8.882, 2.516, 6.535], [2.451, 5.853, 12.212], [2.77, 6.05, 5.709], [10.215, 9.296, 16.385], [8.828, 3.955, 5.758], [6.67, 3.954, 9.107], [2.35, 8.626, 5.827], [1.227, 9.735, 6.162], [1.939, 4.515, 10.072], [4.732, 3.874, 13.913], [7.623, 1.512, 6.268], [4.314, 8.313, 10.18], [9.323, 7.994, 6.481], [3.331, 4.443, 9.259], [2.025, 3.406, 5.446], [4.542, 7.228, 8.992], [2.175, 1.933, 7.497], [2.546, 0.932, 11.577], [8.586, 0.575, 10.832], [5.32, 2.667, 17.104], [1.035, 1.112, 12.073], [5.944, 7.46, 8.173], [6.15, 8.318, 6.793], [6.301, 7.015, 11.475], [8.995, 4.848, 16.446], [9.944, 7.687, 9.594], [2.657, 0.913, 9.919], [8.635, 5.38, 7.909], [1.447, 2.0, 6.04], [10.08, 9.27, 9.97], [6.188, 2.36, 11.076], [7.866, 7.059, 11.745], [9.093, 4.325, 11.905], [3.699, 2.58, 13.961], [1.71, 0.561, 5.319], [4.234, 3.188, 9.631], [8.594, 7.138, 10.273], [3.375, 7.465, 6.277], [9.518, 6.581, 5.699], [1.113, 10.067, 16.216], [7.717, 8.217, 6.373], [4.279, 5.754, 9.67], [3.365, 7.484, 7.903], [2.111, 4.739, 6.423], [1.28, 5.541, 11.165], [8.258, 4.146, 8.884], [6.875, 0.624, 7.434], [3.033, 4.495, 7.718], [9.944, 7.774, 7.987], [7.714, 5.633, 15.802], [4.321, 1.322, 14.806], [5.924, 9.937, 6.886], [8.842, 2.826, 8.132], [0.116, 1.191, 9.227], [4.935, 7.755, 5.822], [0.576, 4.932, 6.921], [10.242, 9.147, 5.793], [0.66, 6.842, 10.332], [9.307, 0.212, 9.47], [5.79, 2.664, 9.585], [5.98, 1.523, 8.426], [8.837, 3.01, 12.75], [4.371, 8.899, 11.709], [8.994, 4.224, 10.297], [2.962, 9.858, 11.942], [1.67, 0.915, 8.65], [10.326, 1.927, 6.163], [8.086, 10.448, 8.279], [3.46, 2.011, 12.394], [5.515, 9.888, 12.216], [0.532, 7.654, 14.004], [4.917, 8.82, 21.738], [1.427, 4.595, 25.676], [1.398, 10.21, 20.481], [8.433, 6.04, 24.146], [3.111, 9.086, 19.938], [1.426, 8.794, 21.874], [10.127, 7.676, 21.526], [4.919, 5.659, 18.166], [1.416, 1.043, 22.036], [6.676, 2.204, 23.67], [10.224, 2.466, 21.571], [1.421, 2.151, 25.614], [10.25, 6.263, 20.05], [3.176, 3.447, 25.253], [1.454, 6.29, 22.022], [6.677, 3.454, 25.257], [3.024, 1.138, 20.046], [4.93, 9.845, 25.673], [3.196, 2.495, 21.564], [10.174, 7.447, 23.655], [3.189, 7.68, 21.546], [10.3, 1.11, 20.054], [8.399, 8.827, 21.718], [8.39, 10.32, 20.239], [4.934, 10.337, 20.336], [6.68, 10.174, 23.86], [8.433, 9.852, 25.671], [6.675, 2.536, 21.508], [3.18, 4.918, 23.861], [10.202, 9.134, 20.008], [6.692, 7.713, 21.51], [10.177, 10.173, 23.849], [4.889, 3.603, 21.655], [3.175, 2.197, 23.665], [1.432, 10.472, 14.648], [4.931, 0.788, 24.151], [10.18, 8.701, 25.239], [1.428, 0.785, 24.138], [10.169, 2.201, 23.659], [4.649, 0.136, 18.287], [8.729, 4.659, 18.055], [8.454, 6.295, 21.953], [8.429, 2.159, 25.622], [4.931, 6.036, 24.149], [2.301, 3.189, 14.582], [3.182, 8.699, 25.243], [6.691, 7.452, 23.664], [3.184, 7.445, 23.66], [3.182, 10.17, 23.852], [4.924, 4.597, 25.681], [4.126, 7.774, 12.87], [8.461, 1.076, 21.928], [1.43, 7.404, 25.608], [4.846, 1.078, 21.995], [1.456, 5.062, 20.411], [8.426, 5.081, 20.13], [8.44, 7.408, 25.621], [6.68, 4.924, 23.867], [6.63, 9.143, 19.893], [8.428, 0.792, 24.144], [1.43, 6.031, 24.142], [4.998, 5.108, 20.125], [4.923, 2.154, 25.626], [8.502, 3.606, 21.584], [4.936, 7.405, 25.619], [8.43, 4.602, 25.678], [10.179, 4.918, 23.857], [4.914, 6.297, 21.886], [6.686, 8.702, 25.249], [10.176, 3.448, 25.249], [1.431, 9.845, 25.664], [6.67, 3.888, 19.912], [10.281, 5.771, 16.017], [4.069, 7.894, 17.733], [1.48, 3.617, 21.851], [0.166, 4.804, 12.113], [9.285, 3.31, 15.92], [3.059, 6.386, 19.97], [5.511, 4.806, 16.194], [5.451, 9.065, 16.179], [9.102, 7.745, 15.174], [3.796, 9.498, 14.594], [9.783, 2.235, 18.031], [3.675, 6.484, 15.746], [10.429, 3.715, 19.849], [8.16, 5.56, 12.413], [8.448, 8.16, 12.768], [7.228, 0.973, 12.512], [2.433, 9.184, 16.634], [1.81, 5.878, 14.631], [3.106, 3.799, 19.76], [3.324, 2.042, 17.879], [0.082, 2.104, 14.115], [4.809, 5.57, 12.2], [6.406, 0.54, 17.024], [1.152, 1.016, 17.069], [8.362, 0.5, 18.248], [9.171, 0.305, 13.827], [0.056, 9.476, 12.563], [6.586, 1.143, 20.101], [6.782, 6.378, 20.009]]}, "structure_after_r2SCAN": {"cell_angstrom": [10.5, 10.5, 31.0], "elements": "Si O Si O O O O O O Si O O O O Si Si O Si O Si O O O O Si O Si Si O O Si O O Si Si Si O O O Si O Si O O O Si Si Si Si O O O O O O O O O O O Si Si O O Si O O Si O O O O O O O Hf Hf O O Hf O O O Hf O O Hf O Hf O O Hf O Hf O O Hf Hf O O Hf O O Hf O O O O Hf Hf Hf O O O O O Hf O Hf O O O O O O O O Hf Hf O O O Hf Hf Hf O O O O O O Hf Hf O O O Pr O O O O Pr O Pr Pr Pr O O O O Pr O Pr O Pr Pr Pr Pr O O O Pr O O", "tags": "000101000011010100011110011110011111011001010010000110010001110111100011112121111121212121212111112212112121222211122122222112111221221212221222111111111111111111111111111111", "positions_angstrom": [[9.522, 5.212, 6.541], [1.116, 10.161, 7.752], [8.882, 2.516, 6.535], [2.427, 5.793, 12.2], [2.77, 6.05, 5.709], [10.098, 9.247, 16.292], [8.828, 3.955, 5.758], [6.67, 3.954, 9.107], [2.35, 8.626, 5.827], [1.227, 9.735, 6.162], [1.916, 4.475, 10.058], [4.682, 3.856, 13.845], [7.623, 1.512, 6.268], [4.305, 8.37, 10.116], [9.323, 7.994, 6.481], [3.317, 4.438, 9.259], [2.025, 3.406, 5.446], [4.542, 7.228, 8.992], [2.175, 1.933, 7.497], [2.502, 0.939, 11.542], [8.599, 0.493, 10.841], [5.092, 2.722, 16.89], [0.982, 1.105, 11.998], [5.944, 7.46, 8.173], [6.15, 8.318, 6.793], [6.274, 7.042, 11.409], [8.88, 4.77, 16.249], [9.957, 7.677, 9.592], [2.669, 0.922, 9.897], [8.635, 5.38, 7.909], [1.447, 2.0, 6.04], [10.128, 9.257, 9.967], [6.162, 2.368, 11.073], [7.831, 7.056, 11.702], [9.062, 4.322, 11.889], [3.666, 2.554, 13.895], [1.71, 0.561, 5.319], [4.23, 3.189, 9.605], [8.594, 7.155, 10.253], [3.375, 7.465, 6.277], [9.518, 6.581, 5.699], [0.968, 10.026, 16.057], [7.717, 8.217, 6.373], [4.247, 5.764, 9.692], [3.365, 7.484, 7.903], [2.111, 4.739, 6.423], [1.256, 5.499, 11.15], [8.258, 4.146, 8.884], [6.875, 0.624, 7.434], [3.033, 4.495, 7.718], [9.944, 7.774, 7.987], [7.63, 5.598, 15.588], [4.306, 1.241, 14.643], [5.924, 9.937, 6.886], [8.842, 2.826, 8.132], [0.108, 1.186, 9.214], [4.935, 7.755, 5.822], [0.576, 4.932, 6.921], [10.242, 9.147, 5.793], [0.655, 6.8, 10.316], [9.316, 0.19, 9.467], [5.784, 2.667, 9.581], [5.98, 1.523, 8.426], [8.783, 2.998, 12.706], [4.372, 8.926, 11.644], [9.017, 4.238, 10.28], [2.966, 9.886, 11.915], [1.67, 0.915, 8.65], [10.326, 1.927, 6.163], [8.086, 10.448, 8.279], [3.382, 2.065, 12.32], [5.522, 9.886, 12.168], [0.509, 7.632, 13.886], [4.677, 8.758, 21.514], [1.194, 4.536, 25.43], [1.164, 10.116, 20.229], [8.2, 5.98, 23.9], [2.894, 8.98, 19.687], [1.197, 8.728, 21.628], [9.896, 7.592, 21.27], [4.728, 5.706, 17.996], [1.175, 0.967, 21.786], [6.443, 2.145, 23.424], [9.994, 2.372, 21.323], [1.188, 2.092, 25.367], [10.017, 6.161, 19.805], [2.943, 3.388, 25.006], [1.204, 6.224, 21.773], [6.444, 3.395, 25.01], [2.789, 1.039, 19.828], [4.698, 9.786, 25.426], [2.955, 2.418, 21.321], [9.941, 7.388, 23.409], [2.956, 7.601, 21.305], [10.044, 0.992, 19.824], [8.166, 8.759, 21.458], [8.154, 10.246, 19.983], [4.701, 10.274, 20.117], [6.448, 10.115, 23.613], [8.2, 9.792, 25.424], [6.44, 2.468, 21.272], [2.948, 4.859, 23.614], [9.973, 9.025, 19.754], [6.46, 7.652, 21.268], [9.944, 10.114, 23.602], [4.634, 3.533, 21.396], [2.942, 2.138, 23.418], [1.31, 10.439, 14.492], [4.698, 0.729, 23.904], [9.947, 8.641, 24.992], [1.195, 0.726, 23.891], [9.936, 2.142, 23.412], [4.408, 0.087, 18.074], [8.509, 4.523, 17.828], [8.233, 6.228, 21.718], [8.196, 2.1, 25.376], [4.698, 5.977, 23.903], [2.276, 3.124, 14.58], [2.949, 8.64, 24.996], [6.458, 7.393, 23.418], [2.951, 7.386, 23.414], [2.949, 10.111, 23.606], [4.692, 4.538, 25.434], [4.077, 7.783, 12.765], [8.227, 1.005, 21.685], [1.197, 7.344, 25.362], [4.611, 1.021, 21.764], [1.221, 4.973, 20.169], [8.196, 4.993, 19.906], [8.207, 7.349, 25.374], [6.446, 4.865, 23.62], [6.371, 9.054, 19.644], [8.195, 0.733, 23.898], [1.196, 5.972, 23.896], [4.783, 5.058, 19.894], [4.69, 2.095, 25.38], [8.282, 3.529, 21.349], [4.702, 7.345, 25.372], [8.197, 4.543, 25.431], [9.946, 4.859, 23.61], [4.704, 6.237, 21.652], [6.452, 8.642, 25.002], [9.943, 3.389, 25.002], [1.198, 9.786, 25.417], [6.443, 3.811, 19.689], [10.199, 5.682, 15.9], [3.971, 7.929, 17.551], [1.252, 3.552, 21.619], [0.146, 4.776, 12.125], [9.199, 3.25, 15.706], [2.84, 6.268, 19.776], [5.414, 4.83, 16.054], [5.353, 9.059, 15.968], [9.051, 7.662, 15.055], [3.643, 9.437, 14.452], [9.571, 2.145, 17.809], [3.613, 6.481, 15.543], [10.216, 3.594, 19.604], [8.124, 5.558, 12.369], [8.402, 8.144, 12.745], [7.207, 0.954, 12.482], [2.299, 9.168, 16.473], [1.706, 5.805, 14.532], [2.854, 3.689, 19.467], [3.093, 2.0, 17.681], [0.056, 2.075, 14.025], [4.76, 5.596, 12.19], [6.14, 0.594, 16.773], [0.964, 1.016, 16.859], [8.094, 0.46, 18.003], [9.087, 0.302, 13.808], [-0.038, 9.491, 12.521], [6.354, 1.06, 19.889], [6.582, 6.302, 19.786]]}, "notes_on_the_results": {"known_limit": "Where our DFT code holds a lanthanide's 4f shell in the core, it uses pslibrary's PAW files with an added f projector. That projector was set by agreement with VASP, so a repeat in VASP isn't wholly independent. "}, "run_times": ["melt and quench of 2 cells with the learned potential PET-MAD, 64 runs (174 atoms): 2,315 to 6,805 s each on 4 vCPUs (AMD EPYC, Intel Xeon).", "r²SCAN relaxation in our DFT code, 128 runs (174 atoms): 188 to 1,014 s each on 16 vCPUs (AMD EPYC, Intel Xeon).", "HSE06 single point in our DFT code, 4 runs (174 atoms): 614 to 946 s each on 16 vCPUs (AMD EPYC, Intel Xeon)."]}